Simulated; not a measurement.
{"formula": "TlCeS2", "space_group": "R-3m", "property": "orbital make-up of the electronic states", "method": {"name": "r²SCAN+rVV10, with Löwdin's projections of the states", "program": "our DFT code", "known_error": "In our tests on 61 crystals, our DFT code and VASP agreed within 0.05 eV on a centre and 1 point on a share nine times in ten, but another choice of orbitals often changes a share by 10 to 60% of itself, and typically moves a centre by 0.1 eV, or by 0.3 for an early metal's d and 0.7 for a metal's p."}, "notes": ["Our DFT code projects the states on free atoms' orbitals, made orthogonal by Löwdin's method, and our own script averages over energy, so counts and shares are approximate.", "A shell's centre is the mean energy of the middle 80% of its filled states, over all its element's atoms, and its marks are the means around their 10% and 90% points. Its count includes its share of the bonds, so a formally empty shell has one too.", "Energies are from the valence-band top, and states are counted down to −12 eV, or −17 for Tl 6s, Tl 6p, Ce 5d and S 3p. A shell may have gaps between its marks, so its centre is a mean and needn't be a level. Weight in a distant band can pull a mark far out, and the centre too.", "The shares of the highest filled and the lowest empty state are means over any states that are degenerate with them. Those within 0.3 eV can differ, since a flatter band nearby can outweigh that state.", "The rest of the states lies in shells that aren't named, such as most elements' outer s, or in no orbital, as between the atoms. Most metals' empty p shells aren't projected on, so their neighbours' counts and shares take in part of that weight.", "The d shell of Ce is wide enough to take in part of the neighbours' states, so its weight in the filled states can be too high.", "These states are calculated without spin–orbit coupling, which would split Ce 4f and Tl 6p.", "The remaining notes are on the crystal's structure and ground state.", "r²SCAN leaves the 4f electron of trivalent Ce at the Fermi level, which can make an insulator a metal. A partly filled 4f shell has several states in r²SCAN, and a calculation can end in one that is up to 0.1 eV per atom above the lowest.", "With spin–orbit coupling a gap in r²SCAN+rVV10 is usually too narrow, so it needn't be nearer the real one than the gap without.", "r²SCAN+rVV10 can choose the wrong magnetic order, or give one to a crystal that really has none."], "caution": "The crystal's structure or ground state is in some doubt; see the notes after the results.", "values": {"filled_shells": {"Tl 6s": {"electrons_per_atom": 1.9, "centre_eV": -5.29, "lower_mark_eV": -6.6, "upper_mark_eV": -2.0}, "Tl 6p": {"electrons_per_atom": 0.9, "centre_eV": null, "lower_mark_eV": null, "upper_mark_eV": -2.8}, "Ce 5d": {"electrons_per_atom": 1.7, "centre_eV": null, "lower_mark_eV": null, "upper_mark_eV": -2.4}, "Ce 4f": {"electrons_per_atom": 1.2, "centre_eV": -0.32, "lower_mark_eV": -2.6, "upper_mark_eV": 0.0}, "S 3p": {"electrons_per_atom": 4.6, "centre_eV": -3.16, "lower_mark_eV": -4.5, "upper_mark_eV": -2.2}}, "shares_within_0.3_eV_of_the_valence_band_top_percent": {"Ce 4f": 98, "Ce 5d": 1}, "shares_within_0.3_eV_of_the_conduction_band_bottom_percent": {"Ce 4f": 85, "Ce 5d": 8, "Tl 6p": 4, "S 3p": 2, "the rest": 2}, "shares_of_the_highest_filled_state_percent": {"Ce 4f": 100}, "shares_of_the_lowest_empty_state_percent": {"Ce 4f": 75, "Ce 5d": 15, "Tl 6p": 7, "S 3p": 1, "the rest": 2}, "other_spins_edge_below_the_valence_band_top_eV": 1.09, "other_spins_edge_above_the_conduction_band_bottom_eV": 0.38, "top_and_bottom_have_opposite_spins": false}, "structure": {"cell": {"a": 4.197, "c": 22.131}, "sites": [["Tl", "3a", 0, 0, 0], ["Ce", "3b", 0, 0, 0.5], ["S", "6c", 0, 0, 0.2355]], "relaxed_in": "r²SCAN+rVV10", "starting_structure": "a calculated one from the Open Quantum Materials Database"}, "ground_state": {"method": "r²SCAN+rVV10", "program": "our DFT code", "energy_above_hull_meV_per_atom": 0, "magnetic_order": "ferromagnetic", "kind_of_order_is_decided_in_this_method": false}, "notes_on_the_results": {"notes": ["Part of Tl 6p lies far down, among the s bands, which pull its lower mark down to −12.8 eV, and can pull its centre too, which comes out at −5.02 eV, so neither is given as a value.", "Part of Ce 5d lies far down, among the s bands, which pull its lower mark down to −12.6 eV, and can pull its centre too, which comes out at −4.47 eV, so neither is given as a value.", "The remaining notes are on the crystal's structure and ground state.", "The magnetic order is undecided, since the lowest states are too close to rank with confidence.", "Beside the open 4f shell of trivalent Ce, the gap in r²SCAN+rVV10 usually opens at the 4f levels, and one of this size was typically a third of HSE06's in our tests."]}, "run_times": {"this_property": ["Our DFT code, r²SCAN+rVV10 single point with density of states (4 atoms, 8×8×8 k-mesh, 16×16×16 k-mesh for the density of states, spin-polarised): 30 s on 16 vCPUs (Intel Xeon)."]}}